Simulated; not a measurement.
{"film": "RhSi", "face": "MnP-type RhSi(011)", "precursor": "RhH(PF3)4", "co_reactants": ["SiH4"], "about": "A calculated cycle of thermal atomic layer deposition (ALD), in growth on one face of the film itself, so it says nothing of nucleation on another material. Its values are calculated, and use a measurement only where they say so. The precursor and the process may never have been tried, and volatility wasn't calculated. * marks an adsorbed species, (g) a gas and (s) a solid. Formulas show which atoms are joined, and no multiple bonds.", "caveat": "In rev-vdW-DF2's tests of this slab with Cl, CO and an adatom, a finer k-mesh than the energies' moved an energy of adsorption by up to 0.02 eV (1.2%), and more held layers by 0.05 eV (3.8%), where the percentages are of those energies' mean size. The film is taken to be this form of the crystal, though it may grow in another, or be amorphous.", "series": ["Thermal ALD on MnP-type RhSi(011) with SiH4, in which the metal's precursor changes", "Thermal ALD on MnP-type RhSi(011) from RhH(PF3)4, in which the co-reactant changes", "Thermal ALD from RhH(PF3)4 and SiH4, in which the film or its face changes"], "conditions": "RhH(PF3)4 at 10 Pa for 2 s, then SiH4 at 100 Pa for 10 s, each followed by 5 s in vacuum.", "method": {"slab": "The slab was cut from the crystal at rev-vdW-DF2's lattice (a = 5.570, b = 3.107, c = 6.393 Å), and is 7.0 Å thick, with its lowest 50% of atoms held and Si outermost. In rev-vdW-DF2 it had the lowest surface energy of 38 endings of 9 low-index faces that aren't polar, each in its smallest cell, at chemical potentials midway between those of the film's equilibria with its two neighbouring solids.", "dft": "Plane-wave PAW DFT in our DFT code. Each adsorbed fragment and each step was calculated alone on a slab about 11 to 14 Å wide. Learned potentials proposed poses and paths, and rev-vdW-DF2 gave the structures and the adsorbates' harmonic vibrations. r²SCAN+rVV10, optB88-vdW and RPBE are single points on those. optB88-vdW is close kin to rev-vdW-DF2, so their agreement shows little. RPBE has no dispersion, and can leave a molecule unbound on those structures, which acts as a false barrier to its landing, so its kinetics means little for bulky precursors.", "network": "The steps were listed by rule: the loss of each ligand, the scissions of small fragments, chosen transfers of H and of ligands, and the ways to volatile products. A step outside that list may be faster. A metal complex or silane that any of our cycles doses is taken only in the pose in which it lands, even where a step makes it on the face. Some have a form that is lower by 0.2 to about 2 eV, so such a step can be far too slow.", "rates": "Harmonic transition-state theory, on the adsorbates' own modes less a saddle's lowest, with those under 50 cm⁻¹ raised to that, and ideal gases with their full entropy. There's no tunnelling, and equivalent paths count once. Diffusion and a molecule's landing in its adsorbed state are assumed to have no barrier. An atom joins or leaves a solid, with no barrier, as a bare adatom. On a flat face a lone one usually lies well above the solid, so the last ligand may leave more easily at a real step or island. A metal atom can also do so with one of the face's O, as at a kink, and in a further run with one halogen. Either can give etching, which may or may not be real. Where DFT's layers of a compound film's own elements, or of Al or Zn, gather into islands, atoms also pass straight between those and the solids, which can speed etching as well as growth, though a step's values are a lone adatom's. Other atoms first have to leave theirs.", "simulation": "Our own mean-field rate equations, with 15 sites a nm² and nothing fitted to measurements, ran from the clean face for up to 100 cycles. Residues can go on building up for thousands, so even a growth that isn't marked as still changing may later fall, or stop. By-products never return, one with a metal, Si or B but no C or H leaves no faster than its vapour pressure in that functional allows (where it isn't also a reactant, and the calculated solids and 100 Pa of O2 can make it up; RPBE's is often many powers of ten above the others', and can give false etching), and the face keeps its structure. In a cycle, residues stay on top and block the face, and a solid that their chemical potentials favour is only noted. The precursor was also run by itself, on the steps that all its cycles on this face share, and once more with its metal's carbides, nitrides, oxides and phosphides free to grow and one atomic layer of the film within reach. Any carbon of its own can also become graphite, with no barrier, in a third such run, and in no other. In those three its own O, and its N except on a nitride, are crowded as its other fragments are. No other solid has a surface of its own, so the model can miss the growth of an oxide that ends a real window. The cycles ended sooner only where they repeated exactly, or were very slow to integrate. Any others are marked as still changing if their deposit varied by over 5% plus 0.005 atoms a nm² in the last 30, unless they swing. A swing's mean can depend on the time steps. The metal and each calculated compound of the film's two elements can grow, with no barrier to nucleation or to mixing, though a bare metal atom reaches a compound only through its pure solid, and one atomic layer of the earlier film can react in each cycle, or in the whole of a reactant's run by itself. Many windows rest on that depth. Si or B that nothing takes up stays adsorbed, so its dose limits itself by assumption. Bare foreign adatoms that are under 1e-20 a site name no solid, unless the face also holds islands of them, or bare carbon chains.", "crowding": "A fragment's binding weakens as in DFT's layers of it, or of one with the same two or more atoms other than H, and steeply beyond the densest, which a small cell can make too sharp for a large ligand. Any other, and NH3, is raised by the layer's spreading pressure times its van der Waals footprint, and if it's volatile by at most its binding. Any attraction in DFT's layers is left out, unless single atoms gather into islands. A gas with a calculated vapour pressure counts as volatile above 1e-4 Pa, a sharp switch that can itself start or stop the growth. Only this cycle's own layers lend their curves, so another cycle on this face may crowd the same fragment differently. A molecule that may lie on top of the layer takes almost no room, so one that evaporates slowly can pile up past a layer. A metal complex's saddle is raised as its reactants are, and any other by the mean of its two sides. There are no hydrogen bonds between unlike species, so NH3 and H2O are hindered too much. In 5678 of our rev-vdW-DF2 calculations of a fragment or a saddle in a layer of another, made after this rule was chosen, the mean rise was 0.52 eV, and 0.80 eV by this rule, whose mean error was 0.50 eV (77% of the rises' mean size). 40% of those layers were of O, CO, Cl or F, and 75% on pure metals. A full layer can jam, since a step's products need their whole size in it, which can give a false lack of growth. Growth can be very sensitive to those sizes: making one residue 7% smaller cut one cycle's a hundredfold, and giving fragments that differ only in H their own sizes, in place of one, moved some onsets by over 200 K, in several functionals alike. The model also assumes that H crowds only H, that bare metal atoms crowd only each other, that a co-reactant's own O, N, halogen, Si, B, Al or Zn species crowd only each other (but for O beside a halide or oxide precursor), and that all the rest crowd each other. In DFT's layers those groups do crowd each other. The assumption stands in for a real layer's defects and for reactions on top of it, so the groups' amounts can add up to more than a real face holds. One further run has a single group."}, "checks_against_measurements": ["This model missed our pass mark against published processes (70% of each outcome right, and temperatures within 50 K, better than guessing their median and 75% in order). So did an earlier version, whose cases guided its changes. It ran at its own doses, on flat faces, and is fitted to no case, but wasn't built blind to any. Growth counted, self-limited or not, at any temperature that the paper tried, unless one foreign solid stayed favoured. The figures are rev-vdW-DF2's. Its new cases are too few for a pass. Of 6 processes that grew the metal, it grew it in 3, but all of those are just old cases with one more dose. In 6 that grew an oxide or a nitride, it grew no metal, but nothing else either. For 7 precursors, its temperatures of decomposition were a mean 219 K from the published ones (42% of the absolute temperature; +162 K with its sign), or 120 K (23%; +40 K) if their carbon can become graphite, against 85 K for guessing their median. Many of the published ones are only upper bounds, and one is disputed. On the old cases, which are no test of the changes, it grew the metal in 19 of the 24 that did (RPBE in 4, and rev-vdW-DF2 in 2 if every adsorbate crowds every other), and wrongly in 3 of the 11 that didn't. It was off by 78 K (16%; +58 K) in 18 lowest reported temperatures of growth, against 47 K for guessing, and by 267 K (50%; +255 K) in 8 of decomposition, or 126 K (24%; +37 K) with graphite, against 86 K. Temperatures outside 50 to 650 °C count as those ends, and without graphite 9 of the 15 precursors didn't decompose below 650 °C. Most of the processes that grew the metal burn the ligands of Ru, Rh or Ir, and none confirms the model's growth from a chloride, or of a silicide or an aluminide.", "Against the tabulated enthalpies of 26 whole reactions of 12 precursors (halides, carbonyls and RuO₄), for each molecule of precursor, the mean absolute error was 1.57 eV (47% of the mean size) in rev-vdW-DF2, 1.59 (47%) in r²SCAN+rVV10, 1.94 (57%) in optB88-vdW and 1.76 (52%) in RPBE. Every one was too far uphill in every method, so the methods' spread doesn't show this error. VASP repeated three of them in all but RPBE, and was a further 0.05 to 0.36 eV uphill (2% to 13% of the error). In rev-vdW-DF2, 93 differences between them of over 0.3 eV (5.1 on average) were 15% off, and 95% had the right sign. So rev-vdW-DF2 missed our pass mark (0.5 eV and 15%). For 3 that burn two precursors' ligands, the mean absolute error was 5.53 eV (8.9% of the mean size) in rev-vdW-DF2, 4.46 (7.1%) in r²SCAN+rVV10, 5.67 (9.1%) in optB88-vdW and 4.88 (7.8%) in RPBE. So rev-vdW-DF2 missed our pass mark (the same).", "Against 15 barriers of small molecules on Ru, Rh, Ir and NiAl, derived from measurements (three are those of functionals that match molecular beams, one of them RPBE), the mean absolute error was 0.41 eV (46% of the mean size) in rev-vdW-DF2, 0.50 (55%) in r²SCAN+rVV10, 0.35 (39%) in optB88-vdW and 0.16 (18%) in RPBE. On average rev-vdW-DF2 put the 7 from the gas 0.56 eV (77%) too low, the 5 splittings on the surface 0.29 eV (31%) too low and the 3 recombinations 0.28 eV (22%) too high. In rev-vdW-DF2, 29 differences between them of over 0.2 eV (0.87 on average) were 58% off, and 86% had the right sign. So rev-vdW-DF2 missed our pass mark (0.2 eV and 25%, with differences under 50% off and 85% right in sign). RPBE met it. Trends between faces are barely tested. No measured case had a halogen, a precursor or a large ligand, or was on Mo or a silicide.", "Against 9 binding energies of H, O and small molecules on Ru, Rh and Ir, derived from measurements, the mean absolute error was 0.33 eV (29% of the mean size) in rev-vdW-DF2, 0.49 (43%) in r²SCAN+rVV10, 0.33 (29%) in optB88-vdW and 0.29 (25%) in RPBE. In rev-vdW-DF2, all of them were too strong. RPBE's error is mostly that of NH₃ and two alkanes, which it binds too weakly or not at all. In rev-vdW-DF2, 7 differences between them of over 0.2 eV (0.61 on average) were 25% off, and 100% had the right sign. So rev-vdW-DF2 missed our pass mark (0.2 eV and 25%, with differences under 50% off and 85% right in sign). Trends between faces are barely tested. No measured case had a halogen, a precursor or a large ligand, or was on Mo or a compound."], "this_network": {"fragments": 37, "steps": {"with a saddle": 40, "with no saddle on their lowest proposed path": 2, "with an estimated top": 2, "dropped, since a fragment of theirs falls apart by itself": 1}, "layers": 9}, "how_steps_are_given": "Each functional's list is the reaction energy and the barrier (electronic, in eV), and log10 of the rate constant per second at 200, 300 and 400 °C. All are for the bare face, and count from reactants that lie apart, so crowding changes them. A rate is the constant times each reactant's coverage, and a landing's is for one site at its dose's pressure. The bonds and the prefactor are rev-vdW-DF2's, and the prefactor goes with the electronic barrier at 300 °C. The lists of fastest steps rank only scissions, chosen transfers and desorption, and not additions or most other reverse steps, which may be faster.", "cycle": {"simulation": "rev-vdW-DF2's at 400 °C", "outcome": "no growth of RhSi, with solid SiP favoured", "route": "A closed route for one unit of film, which doesn't run at any useful rate. It's pieced together from the commonest steps in any of that simulation's cycles, with a preference for taking up a co-reactant and for ordinary by-products.", "net": {"reaction": "RhH(PF3)4(g) + SiH4(g) → RhSi(s) + 4 PF3(g) + 5/2 H2(g)", "electronic energy, and free energy at 200, 300 and 400 °C with each gas at 1 bar, in eV": {"rev-vdW-DF2": [0.09, -3.23, -3.85, -4.47], "r²SCAN+rVV10": [0.91, -2.42, -3.04, -3.66], "optB88-vdW": [0.22, -3.11, -3.73, -4.35], "RPBE": [-0.04, -3.37, -3.99, -4.61]}, "agreement": "The functionals agree on the sign at 300 °C, where they differ by up to 0.95 eV, or 26% of its mean size.", "by_other_methods": {"about": "Enthalpy at 298 K, partly from measurement. The gases and the solid's free atoms are in each method, in Gaussians, with rev-vdW-DF2's vibrations. The atoms condense by their elements' measured enthalpies of sublimation (CRC Handbook, 2000), and a compound forms from its elements in rev-vdW-DF2. It has no spin–orbit coupling, whose lowering of a heavy atom would put deposition further downhill. No rate or simulation uses it. Against the tabulated enthalpies of 12 reductions of gaseous halides and oxides by H₂, the mean absolute error was 0.46 eV (20% of the mean size) in ωB97M-V, 0.55 (23%) in ωB97M(2) and 0.35 (15%) in CCSD(T). So ωB97M-V missed our pass mark (0.5 eV and 15%). On the 26 reactions by which the slabs' methods were checked, the mean absolute error was 0.72 eV (21% of the mean size) in ωB97M-V, 0.85 (25%) in ωB97M(2) and 0.32 (9.4%) in CCSD(T). On the 3 that burn ligands, the mean absolute error was 1.68 eV (2.7% of the mean size) in ωB97M-V, 1.68 (2.7%) in ωB97M(2) and 0.32 (2.1%) in CCSD(T) (on the 1 that gave a value). No scored case had Rh or Ir.", "enthalpy_at_25_°C_eV": {"CCSD(T)": 0.01, "ωB97M-V": -0.27, "ωB97M(2)": 0.33}}}, "doses": [{"dose": "RhH(PF3)4", "sum": "RhH(PF3)4(g) + Si* → RhSi(s) + 4 PF3(g) + 1/2 H2(g)", "steps": [{"step": "RhH(PF3)4(g) → RhH(PF3)4*", "rev-vdW-DF2": [-0.63, 0.0, 3.6, 3.5, 3.5], "r²SCAN+rVV10": [-0.79, 0.0, 3.6, 3.5, 3.5], "optB88-vdW": [-0.86, 0.0, 3.6, 3.5, 3.5], "RPBE": [0.37, 0.37, -5.3, -4.5, -3.8]}, {"step": "RhH(PF3)4* → Rh(PF3)4* + H*", "rev-vdW-DF2": [-0.92, 0.31, 9.7, 10.2, 10.5], "r²SCAN+rVV10": [-1.16, 0.24, 10.5, 10.8, 11.1], "optB88-vdW": [-0.87, 0.33, 9.5, 10.0, 10.4], "RPBE": [0.35, 0.78, 4.7, 6.1, 7.0], "bonds_at_the_saddle": "Rh–H 2.00 Å", "log10_prefactor": 12.9}, {"step": "Rh(PF3)4* → Rh(PF3)3* + PF3*", "note": "Its lowest proposed path had no saddle. Any further barrier is the height of a pose on that path over the lowest one.", "rev-vdW-DF2": [-1.72, 0.08, 11.7, 11.9, 12.0], "r²SCAN+rVV10": [-1.82, 0.05, 12.0, 12.1, 12.2], "optB88-vdW": [-1.67, 0.08, 11.7, 11.9, 12.0], "RPBE": [-2.32, 0.0, 12.7, 12.7, 12.7], "log10_prefactor": 12.5}, {"step": "Rh(PF3)3* → Rh(PF3)2* + PF3*", "rev-vdW-DF2": [-0.4, 0.69, 5.0, 6.3, 7.2], "r²SCAN+rVV10": [-0.34, 0.75, 4.3, 5.7, 6.7], "optB88-vdW": [-0.36, 0.7, 4.9, 6.2, 7.1], "RPBE": [-0.13, 0.87, 3.1, 4.7, 5.8], "bonds_at_the_saddle": "Rh–P 3.50 Å", "log10_prefactor": 12.3}, {"step": "Rh(PF3)2* → Rh(PF3)* + PF3*", "rev-vdW-DF2": [0.59, 1.4, -1.9, 0.7, 2.5], "r²SCAN+rVV10": [0.71, 1.55, -3.5, -0.7, 1.3], "optB88-vdW": [0.56, 1.37, -1.6, 0.9, 2.7], "RPBE": [0.5, 1.44, -2.4, 0.3, 2.1], "bonds_at_the_saddle": "Rh–P 3.66 Å", "log10_prefactor": 13.0}, {"step": "Rh(PF3)* → Rh* + PF3*", "rev-vdW-DF2": [0.69, 1.48, -3.2, -0.5, 1.4], "r²SCAN+rVV10": [0.76, 1.59, -4.4, -1.4, 0.6], "optB88-vdW": [0.68, 1.47, -3.1, -0.4, 1.5], "RPBE": [0.75, 1.65, -5.0, -2.0, 0.2], "bonds_at_the_saddle": "Rh–P 3.70 Å", "log10_prefactor": 12.5}, {"step": "PF3* → PF3(g)", "times": "4", "rev-vdW-DF2": [1.17, 1.17, 4.9, 6.8, 8.2], "r²SCAN+rVV10": [1.45, 1.45, 1.9, 4.4, 6.1], "optB88-vdW": [1.17, 1.17, 4.9, 6.8, 8.2], "RPBE": [0.59, 0.59, 11.2, 12.0, 12.6], "log10_prefactor": 17.2}, {"step": "2 H* → H2*", "times": "1/2", "note": "Its top is the highest of several saddles.", "rev-vdW-DF2": [0.52, 0.73, 6.4, 7.7, 8.5], "r²SCAN+rVV10": [0.69, 0.84, 5.3, 6.7, 7.7], "optB88-vdW": [0.55, 0.88, 4.9, 6.4, 7.5], "RPBE": [0.46, 0.84, 5.3, 6.7, 7.7], "bonds_at_the_saddle": "H–H 1.30 Å", "log10_prefactor": 14.1}, {"step": "H2* → H2(g)", "times": "1/2", "rev-vdW-DF2": [0.05, 0.05, 11.7, 11.7, 11.6], "r²SCAN+rVV10": [0.05, 0.05, 11.7, 11.7, 11.6], "optB88-vdW": [0.07, 0.07, 11.6, 11.5, 11.5], "RPBE": [-0.01, 0.0, 12.4, 12.3, 12.1], "log10_prefactor": 12.2}, {"step": "Rh* → Rh(s)", "reaction_energy_eV": {"rev-vdW-DF2": -0.7, "r²SCAN+rVV10": -0.77, "optB88-vdW": -0.65, "RPBE": -0.54}}, {"step": "Rh(s) + Si* → RhSi(s)", "reaction_energy_eV": {"rev-vdW-DF2": -1.22, "r²SCAN+rVV10": -1.42, "optB88-vdW": -1.15, "RPBE": -1.22}}]}, {"dose": "SiH4", "sum": "SiH4(g) → 2 H2(g) + Si*", "steps": [{"step": "SiH4(g) → SiH4*", "rev-vdW-DF2": [-0.42, 0.0, 5.2, 5.1, 5.1], "r²SCAN+rVV10": [-0.51, 0.0, 5.2, 5.1, 5.1], "optB88-vdW": [-0.37, 0.0, 5.2, 5.1, 5.1], "RPBE": [0.14, 0.14, 1.1, 1.6, 1.9]}, {"step": "SiH4* → SiH3* + H*", "rev-vdW-DF2": [-1.01, 0.09, 12.1, 12.3, 12.4], "r²SCAN+rVV10": [-1.13, 0.12, 11.8, 12.0, 12.2], "optB88-vdW": [-0.97, 0.05, 12.5, 12.6, 12.7], "RPBE": [-0.95, 0.05, 12.5, 12.6, 12.7], "bonds_at_the_saddle": "Si–H 1.60 Å", "log10_prefactor": 13.1}, {"step": "SiH3* → SiH2* + H*", "rev-vdW-DF2": [-0.09, 0.2, 11.1, 11.4, 11.6], "r²SCAN+rVV10": [-0.11, 0.19, 11.1, 11.4, 11.7], "optB88-vdW": [-0.14, 0.19, 11.1, 11.4, 11.7], "RPBE": [-0.1, 0.2, 11.0, 11.4, 11.6], "bonds_at_the_saddle": "Si–H 1.99 Å", "log10_prefactor": 13.1}, {"step": "SiH2* → SiH* + H*", "rev-vdW-DF2": [0.03, 0.46, 8.1, 8.9, 9.5], "r²SCAN+rVV10": [0.0, 0.49, 7.8, 8.7, 9.3], "optB88-vdW": [0.04, 0.52, 7.4, 8.3, 9.0], "RPBE": [-0.13, 0.36, 9.2, 9.8, 10.2], "bonds_at_the_saddle": "Si–H 1.71 Å", "log10_prefactor": 12.9}, {"step": "SiH* → Si* + H*", "rev-vdW-DF2": [-0.23, 0.35, 9.7, 10.3, 10.7], "r²SCAN+rVV10": [-0.21, 0.38, 9.4, 10.1, 10.5], "optB88-vdW": [-0.28, 0.38, 9.4, 10.1, 10.5], "RPBE": [-0.21, 0.4, 9.1, 9.8, 10.3], "bonds_at_the_saddle": "Si–H 1.58 Å", "log10_prefactor": 13.4}, {"step": "2 H* → H2*", "times": "2", "values": "as above"}, {"step": "H2* → H2(g)", "times": "2", "values": "as above"}]}]}, "competing_reactions": {"fastest_steps_of_each_reactant_and_ligand": {"RhH(PF3)4*": [{"step": "RhH(PF3)4* → RhH(PF3)4(g)", "rev-vdW-DF2": [0.63, 0.63, 11.2, 12.3, 13.0], "r²SCAN+rVV10": [0.79, 0.79, 9.6, 10.9, 11.8], "optB88-vdW": [0.86, 0.86, 8.8, 10.3, 11.3], "RPBE": [-0.37, 0.0, 13.0, 13.1, 13.1], "log10_prefactor": 17.8}, {"step": "RhH(PF3)4* → Rh(PF3)4* + H*", "values": "as above"}, {"step": "RhH(PF3)4* + H* → Rh(PF3)4* + H2*", "rev-vdW-DF2": [-0.4, 0.53, 6.8, 7.7, 8.3], "r²SCAN+rVV10": [-0.47, 0.45, 7.6, 8.4, 8.9], "optB88-vdW": [-0.32, 0.56, 6.5, 7.4, 8.1], "RPBE": [0.8, 1.11, 0.7, 2.6, 4.0], "bonds_at_the_saddle": "Rh–H 1.93 Å, H–H 0.98 Å", "log10_prefactor": 12.4}], "SiH4*": [{"step": "SiH4* → SiH3* + H*", "values": "as above"}, {"step": "SiH4* → SiH4(g)", "rev-vdW-DF2": [0.42, 0.42, 11.1, 11.7, 12.1], "r²SCAN+rVV10": [0.51, 0.51, 10.1, 10.9, 11.5], "optB88-vdW": [0.37, 0.37, 11.6, 12.2, 12.5], "RPBE": [-0.14, 0.0, 13.0, 13.1, 13.1], "log10_prefactor": 15.4}], "PF3*": [{"step": "PF3* → PF2* + F*", "rev-vdW-DF2": [-0.85, 0.46, 7.5, 8.4, 8.9], "r²SCAN+rVV10": [-0.85, 0.55, 6.6, 7.6, 8.3], "optB88-vdW": [-0.88, 0.49, 7.3, 8.1, 8.8], "RPBE": [-0.83, 0.61, 5.9, 7.0, 7.8], "bonds_at_the_saddle": "P–F 1.81 Å", "log10_prefactor": 12.4}, {"step": "PF3* → PF3(g)", "values": "as above"}]}, "the_precursor_alone": {"about": "One dose and purge of the precursor on the clean face at 400 °C, in rev-vdW-DF2's simulation.", "gases_given_off_less_taken_up_per_nm2": {"PF3(g)": 1.6, "RhH(PF3)4(g)": -0.62, "H2(g)": 0.31}, "left_on_each_nm2": {"F*": 2.5, "P*": 0.83}, "one_of_its_routes": "3/2 RhSi(s) + RhH(PF3)4(g) → 1/2 Rh5Si3(s) + 4 PF3(g) + 1/2 H2(g)", "steps": [{"step": "RhH(PF3)4(g) → RhH(PF3)4*", "values": "as above"}, {"step": "RhH(PF3)4* → Rh(PF3)4* + H*", "values": "as above"}, {"step": "Rh(PF3)4* → Rh(PF3)3* + PF3*", "values": "as above"}, {"step": "Rh(PF3)3* → Rh(PF3)2* + PF3*", "values": "as above"}, {"step": "Rh(PF3)2* → Rh(PF3)* + PF3*", "values": "as above"}, {"step": "Rh(PF3)* → Rh* + PF3*", "values": "as above"}, {"step": "PF3* → PF3(g)", "times": "4", "values": "as above"}, {"step": "2 H* → H2*", "times": "1/2", "values": "as above"}, {"step": "H2* → H2(g)", "times": "1/2", "values": "as above"}, {"step": "Rh* → Rh(s)", "values": "as above"}, {"step": "5/2 RhSi(s) → 1/2 Rh5Si3(s) + Si*", "times": "3/5", "reaction_energy_eV": {"rev-vdW-DF2": 0.69, "r²SCAN+rVV10": 0.85, "optB88-vdW": 0.67, "RPBE": 0.67}}, {"step": "3/4 Rh(s) + Si* → 1/4 Rh3Si4(s)", "times": "4/3", "reaction_energy_eV": {"rev-vdW-DF2": -0.84, "r²SCAN+rVV10": -1.01, "optB88-vdW": -0.78, "RPBE": -0.84}}, {"step": "5/11 Rh3Si4(s) → 3/11 Rh5Si3(s) + Si*", "times": "11/15", "reaction_energy_eV": {"rev-vdW-DF2": 0.23, "r²SCAN+rVV10": 0.37, "optB88-vdW": 0.22, "RPBE": 0.23}}]}, "by_thermodynamics": {"about": "Each reactant's most favourable overall reaction by itself or with the film, whatever its rate, among the calculated solids and this network's gases, by rev-vdW-DF2's free energy at 300 °C.", "RhH(PF3)4": {"reaction": "3 RhSi(s) + RhH(PF3)4(g) → 4/3 Rh2P(s) + 4/3 RhP2(s) + 3 SiF4(g) + 1/2 H2(g)", "electronic energy, and free energy at 200, 300 and 400 °C with each gas at 1 bar, in eV": {"rev-vdW-DF2": [-9.03, -10.51, -10.79, -11.06], "r²SCAN+rVV10": [-9.44, -10.93, -11.2, -11.48], "optB88-vdW": [-9.39, -10.87, -11.15, -11.43], "RPBE": [-8.4, -9.88, -10.16, -10.43]}, "agreement": "The functionals agree on the sign at 300 °C, where they differ by up to 1.04 eV, or 10% of its mean size."}, "SiH4": {"reaction": "3 RhSi(s) + SiH4(g) → Rh3Si4(s) + 2 H2(g)", "electronic energy, and free energy at 200, 300 and 400 °C with each gas at 1 bar, in eV": {"rev-vdW-DF2": [-0.26, -0.77, -0.87, -0.97], "r²SCAN+rVV10": [-0.26, -0.77, -0.87, -0.97], "optB88-vdW": [-0.15, -0.66, -0.75, -0.85], "RPBE": [-0.06, -0.58, -0.67, -0.77]}, "agreement": "The functionals agree on the sign at 300 °C, where they differ by up to 0.20 eV, or 25% of its mean size."}}, "decomposition_in_the_gas": {"method": "Single points in Gaussian bases in our DFT code, on PBE0-D3(BJ) structures, for the single steps that a search with the learned potential OrbMol-v2 found likeliest. Saddles have transition-state theory's rates, and bonds that break without one a ceiling, from rejoining at every collision. The rates are for 10 Pa of the vapour in 100 Pa of N2, and are forward ones alone, so less is lost where the products rejoin. Surfaces, chains and routes of several steps aren't counted, and can be far faster. Against 5 measured rates of silanes' and aluminium alkyls' eliminations at high pressure, the rates were off by a mean factor of 18.1 in ωB97M-V, 19.8 in PBE0-D3(BJ) and 86.0 in r²SCAN-D4. As free-energy barriers, in ωB97M-V, 8 differences between them of over 0.2 eV (0.68 on average) were 29% off, and 100% had the right sign. So ωB97M-V missed our pass mark (tenfold, with differences under 50% off and 85% right in sign). No transition metal's rate was checked, nor the slowing at low pressure. These rates aren't in the simulation.", "RhH(PF3)4": {"fastest_at_400_°C": "RhH(PF3)4 → RhH(PF3)3 + PF3", "log10 of a ceiling on the calculated channels' forward rate per second at 200, 300 and 400 °C": {"ωB97M-V": [5.9, 6.6, 6.8], "PBE0-D3(BJ)": [5.0, 6.5, 6.7], "r²SCAN-D4": [4.2, 6.3, 6.7], "ωB97M(2)": [4.5, 6.4, 6.7], "CCSD(T)": [5.4, 6.5, 6.7]}}, "SiH4": {"fastest_at_400_°C": "SiH4 → SiH2 + H2", "doubts": ["This molecule is one of the check's. At 837 °C and high pressure, ωB97M-V's rate for single molecules is 7.4 times too slow."], "log10 of the calculated channels' forward rate per second at 200, 300 and 400 °C": {"ωB97M-V": [-13.9, -9.4, -6.3], "PBE0-D3(BJ)": [-14.8, -10.2, -6.9], "r²SCAN-D4": [-15.2, -10.5, -7.2], "ωB97M(2)": [-14.9, -10.2, -7.0], "CCSD(T)": [-14.4, -9.8, -6.7]}}}}, "simulated_growth": {"about": "Simulated every 25 °C. Growth is the metal's atoms a nm² in the last cycle, and counts from 0.15. It's unlimited, as in chemical vapour deposition, if it's over 30 or if a dose of the precursor by itself still deposits over a quarter as much after 200 to 1,900 s of it, on the shared steps, which lack any traps or routes that this cycle's add. That deposit may then still be changing, by tenfold or more. What one reactant deposits otherwise is named at about that share, and etching is a net loss of the metal. Such rates assume an endless supply of gas. Self-limited growth needn't be saturated, since the cycle may clear the residues that stop a reactant by itself. A window is where growth is self-limited, the metal's share of the deposit is within 9 at.% of the film's, the precursor doesn't go on depositing with its residues, and no foreign solid is named. One is named only if it's favoured at the end of every dose (in unlimited growth, of the precursor's), among the elements and the incomplete set of compounds, nearly all binary, that were calculated. The face also has to hold over one atom a nm² of each of its foreign elements, even if only in whole ligands, so a solid may be favoured within a window too. Of several, the one that gains most for each of its atoms is named, though another may be more stable. All four functionals put every checked deposition from a halide, a carbonyl or RuO4 too far uphill, by about half of its enthalpy's mean size, so a lack of growth, or etching, may be false even where they agree.", "doubt": "Any metal from the precursor by itself grows at this compound face's rates, though it would soon cover the face, so such growth may be false. Growth counts as self-limited at 650 °C in optB88-vdW, though it's unlimited at a lower temperature. Only thresholds tell the two apart, so it may still rise in step with the dose.", "rev-vdW-DF2": {"outcomes": {"50 to 550 °C": "no growth of RhSi, with solid SiP favoured", "575 to 600 °C": "no growth of RhSi, with solid SiP favoured; the precursor by itself deposits more if its residues can form Rh2P", "625 to 650 °C": "unlimited growth, with solid SiP favoured; the precursor by itself deposits more if its residues can form Rh2P"}, "°C": [100, 150, 200, 250, 300, 350, 400], "Rh in a cycle": [0, 0, 0.026, 0.062, 0.075, 0.086, 0.095], "Si in a cycle": [0, 0, 0.035, 0.083, 0.1, 0.11, 0.13], "Rh from the precursor alone": [0, 0, 0, 0.022, 0.019, 0.026, 0.026], "still_changing_in_the_last_cycle": "225 to 275 °C", "at_400_°C_where_the_cycles_give_no_growth": {"left_on_each_nm2": {"Si*": 16, "P*": 4.0}, "most_limiting_step": "None was confirmed. Making RhH(PF3)4* → Rh(PF3)4* + H* ten times faster both ways raises the growth a few cycles later from 0.094 to 0.87, the most of 18 tried that pile up no residue, but that gain fades. Over the last 20 of 200 more cycles the mean growth is 0.11 with that haste, and 0.08 without. No other step was followed so long."}}, "r²SCAN+rVV10": {"outcomes": {"50 to 375 °C": "no growth of RhSi, with solid SiP favoured", "400 to 425 °C": "self-limited growth, with solid SiP favoured", "450 to 550 °C": "unlimited growth, with solid SiP favoured", "575 to 650 °C": "unlimited growth, with solid SiP favoured; the precursor by itself deposits more if its residues can form Rh2P"}, "°C": [100, 150, 200, 250, 300, 350, 400], "Rh in a cycle": [0, 0, 0, 0.049, 0.095, 0.13, 0.16], "Si in a cycle": [0, 0, 0, 0.065, 0.13, 0.18, 0.22], "Rh from the precursor alone": [0, 0, 0, 0.019, 0.029, 0.028, 0.032], "still_changing_in_the_last_cycle": "250 to 450 °C", "earlier_cycles_that_did_grow_where_the_last_doesn't,_if_ten_or_more": {"275 °C": 19, "300 °C": 34, "325 °C": 46, "350 °C": 66, "375 °C": 98}, "at_375_°C_where_the_cycles_give_no_growth": {"left_on_each_nm2": {"Si*": 15, "P*": 7.3}, "most_limiting_step": "RhH(PF3)4* → Rh(PF3)4* + H*, in the dose and purge of RhH(PF3)4. Its barrier on the bare face is 0.24 eV. Made ten times faster both ways, it raises the growth a few cycles later from 0.15 to 1.1, the most of 17 tried that pile up no residue. Over the last 20 of 200 more cycles the mean growth is 0.22 with that haste, and 0.035 without."}}, "optB88-vdW": {"outcomes": {"50 to 475 °C": "no growth of RhSi, with solid SiP favoured", "500 to 525 °C": "no growth of RhSi, with solid SiP favoured; the precursor by itself deposits more if its residues can form Rh2P", "550 to 625 °C": "unlimited growth, with solid SiP favoured; the precursor by itself deposits more if its residues can form Rh2P", "650 °C": "self-limited growth, with solid SiP favoured; the precursor by itself deposits more if its residues can form Rh2P"}, "°C": [100, 150, 200, 250, 300, 350, 400], "Rh in a cycle": [0, 0, 0.036, 0.045, 0.038, 0.054, 0.047], "Si in a cycle": [0, 0, 0.048, 0.06, 0.051, 0.072, 0.062], "Rh from the precursor alone": [0, 0, 0.0081, 0.024, 0.028, 0.021, 0.03], "still_changing_in_the_last_cycle": "225 to 650 °C", "earlier_cycles_that_did_grow_where_the_last_doesn't,_if_ten_or_more": {"225 °C": 39, "250 °C": 49, "275 °C": 39, "300 °C": 42, "325 °C": 45, "350 °C": 37, "375 °C": 28, "400 °C": 28}, "at_400_°C_where_the_cycles_give_no_growth": {"left_on_each_nm2": {"Si*": 16, "P*": 10}, "most_limiting_step": "RhH(PF3)4* → Rh(PF3)4* + H*, in the dose and purge of RhH(PF3)4. Its barrier on the bare face is 0.33 eV. Made ten times faster both ways, it raises the growth a few cycles later from 0.045 to 0.27, the most of 14 tried that pile up no residue. Over the last 20 of 200 more cycles the mean growth is 0.16 with that haste, and 0.029 without."}}, "RPBE": {"outcomes": {"50 to 650 °C": "no growth of RhSi"}, "°C": [100, 150, 200, 250, 300, 350, 400], "Rh in a cycle": [0, 0, 0, 0, 0, 0, 0], "Si in a cycle": [0, 0, 0, 0, 0, 0, 0], "Rh from the precursor alone": [0, 0, 0, 0, 0, 0, 0], "still_changing_in_the_last_cycle": "50 °C", "at_400_°C_where_the_cycles_give_no_growth": {"left_on_each_nm2": {"Si*": 15}}}, "rev-vdW-DF2, if every adsorbate crowds every other": {"50 to 175 °C": "no growth of RhSi, with solid SiP favoured", "200 to 550 °C": "no growth of RhSi", "575 to 600 °C": "no growth of RhSi; the precursor by itself deposits more if its residues can form Rh2P", "625 to 650 °C": "no growth of RhSi, with solid SiP favoured; the precursor by itself deposits more if its residues can form Rh2P"}}, "one_simulated_cycle": {"about": "Cycle 100 of rev-vdW-DF2's simulation at 400 °C, on each nm². Only the largest amounts are given.", "doses": [{"dose": "RhH(PF3)4", "gases_given_off_less_taken_up": {"PF3(g)": 0.37, "RhH(PF3)4(g)": -0.095, "H2(g)": 0.048, "SiF2(g)": 0.018}, "left_after_its_purge": {"Si*": 16, "P*": 4.0}, "change_in_solids": {"Rh3Si4(s)": 0.032}}, {"dose": "SiH4", "gases_given_off_less_taken_up": {"H2(g)": 0.3, "SiH4(g)": -0.15}, "left_after_its_purge": {"Si*": 16, "P*": 4.0}, "change_in_solids": {}}], "atoms_still_piling_up_in_each_cycle": {"P": 0.012}}, "simulated_window_up_to_400_°C": {"rev-vdW-DF2": "none", "r²SCAN+rVV10": "none", "optB88-vdW": "none", "RPBE": "none", "agreement": "No functional has one.", "rev-vdW-DF2, if every adsorbate crowds every other": "none", "self-limited growth, without the window's other conditions": {"rev-vdW-DF2": "none", "r²SCAN+rVV10": "400 °C", "optB88-vdW": "none", "RPBE": "none"}}}